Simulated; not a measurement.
{"formula": "C15H9NO3", "space_group": "P2_1", "property": "band gap", "method": {"name": "HSE06, without phonons or spin–orbit coupling, but for the values that name the coupling", "program": "dft", "known_error": ""}, "notes": ["Coordinates of k are in the reciprocal axes of the conventional cell."], "values": {"band_gap_eV": 2.68, "gap_type": "direct", "valence_top_at": "zone-boundary point k = (0, 0, 0.5)", "conduction_bottom_at": "zone-boundary point k = (0, 0, 0.5)", "least_direct_gap_eV": 2.68, "band_gap_with_spin_orbit_eV": 2.68}, "structure": {"cell": {"a": 7.385, "b": 7.084, "c": 10.882, "beta": 98.04}, "sites": [["C", "2a", 0.0692, 0, 0.2563], ["C", "2a", 0.1021, 0.1229, 0.3563], ["C", "2a", 0.1092, 0.0446, 0.1387], ["C", "2a", 0.1771, 0.2977, 0.3376], ["C", "2a", 0.1855, 0.2192, 0.1216], ["C", "2a", 0.2196, 0.3463, 0.2205], ["C", "2a", 0.2997, 0.5358, 0.2034], ["C", "2a", 0.3015, 0.8338, 0.7958], ["C", "2a", 0.2992, 0.8659, 0.67], ["C", "2a", 0.3287, 0.5835, 0.0797], ["C", "2a", 0.3435, 0.6188, 0.9723], ["C", "2a", 0.3525, 0.6559, 0.846], ["C", "2a", 0.3498, 0.7232, 0.5936], ["C", "2a", 0.406, 0.5128, 0.7691], ["C", "2a", 0.4051, 0.548, 0.6438], ["H", "2a", 0.0653, 0.083, 0.4453], ["H", "2a", 0.081, 0.9441, 0.0636], ["H", "2a", 0.2011, 0.399, 0.4127], ["H", "2a", 0.2187, 0.2577, 0.0311], ["H", "2a", 0.2602, 0.944, 0.8548], ["H", "2a", 0.2564, 1.0028, 0.6322], ["H", "2a", 0.3447, 0.7463, 0.4948], ["H", "2a", 0.4483, 0.3764, 0.808], ["H", "2a", 0.4475, 0.4373, 0.5853], ["O", "2a", 0.0313, 0.2712, 0.6187], ["O", "2a", 0.0678, 0.2217, 0.8169], ["O", "2a", 0.3361, 0.6469, 0.2898], ["N", "2a", 0.0154, 0.3181, 0.7249]], "relaxed_in": "r²SCAN+rVV10", "starting_structure": "a measured one from the Crystallography Open Database"}, "ground_state": {"method": "r²SCAN+rVV10", "program": "dft", "energy_above_hull_meV_per_atom": 409, "band_gap_eV": 1.99, "magnetic_order": "none"}, "notes_on_the_results": {"notes": ["Spin–orbit coupling doesn't change the gap in r²SCAN on this structure, and so is taken not to change HSE06's.", "The remaining notes are on the crystal's structure and ground state.", "Its volume ends 5% smaller than in the measured structure from which it began. The calculation leaves out thermal and zero-point expansion."]}, "run_times": {"this_property": ["HSE06 single point with band energies (56 atoms, 18 k-points, bands at 6 k-points): 18 s on 32 vCPUs (AMD EPYC).", "r²SCAN single point, 2 runs (56 atoms): 5 s (18 k-points) and 12 s (72 k-points) on 16 vCPUs (AMD EPYC).", "r²SCAN single point with band energies, 3 runs (56 atoms, 18 k-points): from 7 s (bands at 11 k-points) to 46 s (bands at 69 k-points) on 16 vCPUs, summing to 79 s.", "r²SCAN+SOC single point with band energies (56 atoms, 18 k-points, with a search for the band edges over many further k-points): 82 s on 16 vCPUs (AMD EPYC).", "Together these used 57 vCPU-minutes.", "Of these, the runs added for a study of the band edges with spin–orbit coupling (methods run: r²SCAN, r²SCAN+SOC) used 47 vCPU-minutes.", "A calculation may also rest on runs that weren't added for it."]}}